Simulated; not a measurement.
{"formula": "CoPd5Pt6", "space_group": "Immm", "property": "magnetocrystalline anisotropy and orbital moments", "method": {"name": "r²SCAN with spin–orbit coupling, in the projected form, by second variation, summed by tetrahedra", "program": "dft", "known_error": "On 20 ferromagnetic metals in our tests, given their measured structures and orders, it had the measured easy direction for 16 and the anisotropy constant within a factor of two for 10, but another order can reverse its sign. r²SCAN has no unique form for spins that can tilt. On 60 random magnets with small cells, in the DFT code but with smearing, older PAW data and coarser k-meshes, the spin–orbit part in its multicollinear form, which we trust less, differed from the projected form's by a median of 21%, and had the other sign for 6. In the projected form, second variation came within 10% of self-consistent runs for 56 of the 58 of those that had both."}, "notes": ["The anisotropy field is 2K/M, the magnetic hardness is √(K/μ₀M²), and the bound on the energy product is for a coercivity as large as that field.", "With so heavy an element, second variation can be a third off a self-consistent result.", "The anisotropy is for 0 K, and includes the dipolar energy. We haven't tested the orbital moments against measurements.", "An element's sites are numbered as they come in the structure.", "The remaining notes are on the crystal's structure and ground state.", "r²SCAN puts the magnetic metals Cr, Fe and Co too low in energy beside many of their compounds, so one that has been made can seem unstable, most of all where that element is among its competing phases.", "r²SCAN can give a metal moments that are too large, or that the real one lacks, and can choose the wrong order."], "structure": {"cell": {"a": 3.877, "b": 7.868, "c": 11.69}, "sites": [["Co", "2a", 0, 0, 0], ["Pd", "2d", 0.5, 0, 0.5], ["Pd", "4i", 0, 0, 0.3354], ["Pd", "4j", 0.5, 0, 0.1636], ["Pt", "4h", 0, 0.2577, 0.5], ["Pt", "8l", 0, 0.2467, 0.1652]], "relaxed_in": "r²SCAN", "starting_structure": "a calculated one from the Alexandria database"}, "values": {"anisotropy_constant_MJ_per_m3": 2.97, "anisotropy_energy_meV_per_magnetic_atom": 3.3, "easy_axis": "b", "hard_axis": "c", "direction_is_clear_of_the_k_point_error": true, "anisotropy_field_T": 20, "magnetic_hardness_parameter": 5.27, "bound_on_the_energy_product_kJ_per_m3": 27, "spin_magnetisation_T": 0.37, "orbital_moments_μB": {"spins along b": {"Co": 0.086, "Pd1": 0.016, "Pd2": 0.004, "Pd3": -0.008, "Pt1": 0.09, "Pt2": 0.083}, "spins along a": {"Co": 0.053, "Pd1": -0.022, "Pd2": -0.008, "Pd3": -0.017, "Pt1": 0.148, "Pt2": 0.106}}}, "ground_state": {"method": "r²SCAN", "program": "dft", "energy_above_hull_meV_per_atom": 9, "magnetic_order": "ferromagnetic"}, "notes_on_the_results": {"notes": ["Spin–orbit coupling is added to the collinear state by second variation. In r²SCAN the spin moments within atomic spheres are Co 2.35, Pd1 0.23, Pd2 0.31, Pd3 0.33, Pt1 0.36, Pt2 0.32 μB. The magnetic atoms are taken to be those of Co.", "The easiest direction is b. Spins along a cost 3.30 meV per magnetic atom more, and along c, the hardest, 3.59. The barrier between the first two is K = 2.97 MJ/m³, to within about 0.15 from the k-points and how they are summed.", "In meV per magnetic atom, the energy along a less that along b is made of +2.99 from spin–orbit coupling in second variation with smearing, +0.33 from removing the smearing and −0.01 from the dipolar fields between the atoms (without a sample's shape). Half the change in each element's spin–orbit energy is Co +0.26, Pd −0.50, Pt +1.15. That splits what two elements cause together equally between them, and would add up to the first part if second order were exact. Here the shares add up to +0.92, which is far from it, so they are at best a rough guide to which element causes the anisotropy.", "Orbital moments are means over a site's atoms, projected on orthogonalised (Löwdin) atomic orbitals, in second variation, and positive where parallel to the atom's spin.", "The dipolar part is summed over the spin density of the run without spin–orbit coupling. It leaves out each atom's field on itself, taking an atom to be all the points that lie nearest to it.", "In its projected form, r²SCAN sees the spin density only along the direction that is being tested, so a tilt of the spins away from that direction has no exchange field.", "By the DFT code's own check, second variation's spin–orbit part may be off even in sign, through terms of higher order in the coupling or too coarse a k-mesh.", "The finest k-mesh has 10,125 points. The directions' energies are summed on it by tetrahedra, which have no smearing but converge more slowly with the k-mesh. The density, the spin and orbital moments and the elements' shares have a Gaussian smearing of 0.1 eV. The PAW data and the cutoff, of 627 eV, are the defaults of the DFT code."]}, "run_times": {"this_property": ["r²SCAN single point (12 atoms, 375 k-points, spin-polarised): 57 s on 8 vCPUs (Intel Xeon).", "NumPy and SciPy, dipolar sum over the spin density: 6 s on 8 vCPUs (Intel Xeon).", "r²SCAN single point with force-theorem magnetic anisotropy, continued from the converged state, 2 runs (12 atoms, 375 k-points, spin-polarised): 12 min (3,000-point k-mesh for the non-self-consistent bands) and 21 min (10,125-point k-mesh for the non-self-consistent bands) on 8 vCPUs (Intel Xeon).", "Together these used 4.5 vCPU-hours."]}}